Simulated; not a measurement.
{"formula": "NaPb2PuCl8", "space_group": "P2/m", "property": "band gap", "method": {"name": "HSE06, without phonons or spin–orbit coupling", "program": "dft", "known_error": "We have no test on such magnets, and in our tests on four magnetic dioxides of actinides HSE06 missed the measured gap by 0.3 eV on average."}, "notes": ["The least direct gap is taken within one spin.", "Spin–orbit coupling, which is left out, splits a partly filled f shell, and may change this gap markedly.", "Coordinates of k are in the reciprocal axes of the conventional cell.", "The remaining notes are on the crystal's structure and ground state.", "A partly filled 5f shell has several states in r²SCAN, and a calculation can end in one that is up to 0.1 eV per atom above the lowest, with another gap and another ranking of the magnetic orders.", "r²SCAN puts the filled 5f levels of plutonium too high and the empty ones too low, so the real gap may be much wider than r²SCAN's, as it was by 1.5 to 2 eV in our tests of three dioxides.", "r²SCAN+rVV10 can choose the wrong magnetic order, or give one to a crystal that really has none."], "caution": "The crystal's structure or ground state is in some doubt; see the notes after the results.", "structure": {"cell": {"a": 6.374, "b": 8.577, "c": 6.561, "beta": 90.11}, "sites": [["Na", "1a", 0, 0, 0], ["Pb", "2l", 0.5, 0.2391, 0.5], ["Pu", "1b", 0, 0.5, 0], ["Cl", "2m", 0.2507, 0, 0.6559], ["Cl", "2n", 0.2356, 0.5, 0.6554], ["Cl", "4o", 0.2373, 0.2568, 0.1404]], "relaxed_in": "r²SCAN+rVV10", "starting_structure": "a calculated one from the Alexandria database"}, "values": {"band_gap_eV": 3.43, "gap_type": "indirect, but nearly direct", "valence_top_at": "Γ", "conduction_bottom_at": "zone-boundary point k = (0.5, 0, −0.5)", "least_direct_gap_eV": 3.45, "least_direct_gap_at": "Γ", "band_gap_with_spin_orbit_eV": null}, "ground_state": {"method": "r²SCAN+rVV10", "program": "dft", "energy_above_hull_meV_per_atom": 68, "band_gap_eV": 1.11, "band_gap_with_spin_orbit_eV": 0.89, "magnetic_order": "ferromagnetic", "kind_of_order_is_decided_in_this_method": false}, "notes_on_the_results": {"notes": ["Both edges belong to the majority spin.", "HSE06 with spin–orbit coupling isn't set up here for magnets. The change that the coupling makes in r²SCAN+rVV10 would leave a gap of 3.21 eV, but what it does to this partly filled shell there needn't hold in HSE06.", "The remaining notes are on the crystal's structure and ground state.", "The ground state's moments on plutonium are the spins alone, without the orbital moments that spin–orbit coupling brings. The real moments on plutonium, and their order, may be quite different, or they may vanish.", "The magnetic order is undecided, since the lowest states are too close to rank with confidence."]}, "run_times": {"this_property": ["HSE06 single point with band energies, 2 runs (12 atoms, 24 k-points, bands at 5 k-points, spin-polarised): 2.9 to 5.9 min each on 16 vCPUs.", "PBEsol+U single point, 2 runs (12 atoms, 8 k-points, spin-polarised): 23 to 38 s each on 4 vCPUs (Intel Xeon).", "PBEsol+U search for the lowest filling of the orbitals (12 atoms, 8 k-points, spin-polarised, light settings): 67 s on 4 vCPUs (Intel Xeon).", "Together these used 2.5 vCPU-hours."]}}